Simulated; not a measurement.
{"formula": "Ca2NiAl3", "space_group": "P6_3/mmc", "property": "surface energy and work function", "of": {"face": "(0 0 0 1)", "terminations": ["Ni, with Ca at 0.49 Å beneath it as cut", "Ca, with 3 Al at 1.66 Å beneath it as cut"]}, "method": {"name": "r²SCAN on a slab", "program": "dft", "known_error": "In our r²SCAN tests, work functions were 0.2 eV too low on average and up to 0.7 (37 faces of 16 crystals), and five elements' mean surface energies within 21% of measurement; compounds' are untested."}, "notes": ["The slab has no spin, so any moment that Ni would take up at the face is left out.", "The surface stress is rough: in our test on one face of a metal, it went from 0.8 to 1.9 N/m with the mesh and the thickness.", "The cut breaks 22.2 Ca–Al (3.13 Å), 11.1 Ca–Ca (3.37 Å), 11.1 Ca–Ni (3.26 Å) and 11.1 Ni–Al (2.64 Å) bonds per nm², for the two new faces together.", "The slab's two sides differ, so its energy and stress are their means, and any pair of numbers is in the order of the terminations.", "The slab is bare and stoichiometric. A learned potential (PET-OMat) chose its cut and starting positions, from which r²SCAN relaxed it, with its middle held. A reconstruction may have been missed, and no other thickness was tried."], "values": {"mean_surface_energy_J_per_m2": 1.24, "work_function_eV": [2.42, 1.61], "mean_tensile_surface_stress_averaged_over_directions_N_per_m": 1.0, "outer_atoms_move_out_from_slab_middle_A": [{"Ni": -0.51}, {"Ca": 0.07}]}, "structure": {"cell": {"a": 5.591, "c": 8.58}, "sites": [["Ca", "4f", "1/3", "2/3", 0.0567], ["Ni", "2a", 0, 0, 0], ["Al", "6h", 0.841, 0.682, 0.25]], "relaxed_in": "r²SCAN", "starting_structure": "a calculated one from the Alexandria database", "slab": {"atoms": 24, "thickness_A": 17.2, "surface_cell": {"a": 5.59, "b": 5.59, "gamma": 120.0}}}, "ground_state": {"method": "r²SCAN", "program": "dft", "energy_above_hull_meV_per_atom": 36, "magnetic_order": "none"}, "notes_on_the_results": {"notes": ["Another cut of this face gives 1.19 J/m²."]}, "run_times": {"this_property": ["The learned potential PET-OMat, first guess at the structure, which DFT may not use (12 atoms): 8 s on 4 vCPUs (Intel Xeon).", "The learned potential PET-OMat, screening and relaxations of candidate slabs, 3 runs (at most 112 atoms): from 48 s (1 face) to 4.1 min (12 faces) on 16 vCPUs (AMD EPYC), summing to 6.4 min.", "r²SCAN relaxation in a fixed cell, 6 runs (cell with vacuum): from 20 s (24 atoms, 49 k-points, 4 steps) to 4.4 min (72 atoms, 16 k-points, 8 steps) on 16 vCPUs, summing to 8.6 min.", "r²SCAN single point, 10 runs: from 15 s (12 atoms, 980 k-points) to 2.9 min (36 atoms, 60 k-points, cell with vacuum) on 16 vCPUs, summing to 10 min.", "r²SCAN single point (12 atoms, 800 k-points): 31 s on 4 vCPUs (Intel Xeon).", "Together these used 6.8 vCPU-hours.", "These runs were for 6 cuts of its faces together."]}}